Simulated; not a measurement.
{"formula": "LaMgIrGe2", "space_group": "I-4m2", "property": "plasma frequency and Fermi velocity", "method": {"name": "r²SCAN", "program": "The DFT code and BoltzTraP2 26.3.1", "known_error": "In our tests on 28 metals, its plasma frequencies missed the measured ones by 13% in the median and were mostly too high, most of all in the magnets Fe and FeSn, at 1.7 and 2.6 times the measured."}, "notes": ["BoltzTraP2 interpolated the bands from 187 irreducible k-points. The sums over the Fermi surface are at 300 K, without spin–orbit coupling. The plasma frequency is Drude's, unscreened. All electrons are taken to have one mean free path λ, which isn't calculated. Correlations that make electrons heavier are left out."], "values": {"plasma_frequency_eV": 3.31, "rms_fermi_velocity_1e5_m_per_s": 4.68, "resistivity_times_mean_free_path_1e-16_ohm_m2": 22.0, "lowest_plasma_frequency_eV": 3.29, "highest_plasma_frequency_eV": 3.34, "resistivity_times_mean_free_path_along_best_axis_1e-16_ohm_m2": 21.3, "resistivity_times_mean_free_path_along_worst_axis_1e-16_ohm_m2": 22.4}, "structure": {"cell": {"a": 4.202, "c": 11.14}, "sites": [["La", "2a", 0, 0, 0], ["Mg", "2c", 0, 0.5, 0.25], ["Ir", "2d", 0, 0.5, 0.75], ["Ge", "4e", 0, 0, 0.3843]], "relaxed_in": "r²SCAN", "starting_structure": "a calculated one from the Alexandria database"}, "ground_state": {"method": "r²SCAN", "program": "dft", "energy_above_hull_meV_per_atom": 50, "magnetic_order": "none"}, "notes_on_the_results": {"notes": ["The plasma frequency is 3.29 eV in the ab plane and 3.34 along c, with a root mean square of 3.31. On their own k-mesh, these sums have 0.37 states per eV and atom at the Fermi level.", "The resistivity times λ is 22.4 × 10⁻¹⁶ Ω m² in the ab plane and 21.3 along c, with a harmonic mean of 22.0."]}, "run_times": {"this_property": ["r²SCAN single point with band energies, 3 runs (5 atoms, 512 k-points): from 9 s (bands at 89 k-points) to 23 s (bands at 320 k-points) on 4 vCPUs (AMD EPYC), summing to 50 s.", "BoltzTraP2, band interpolation and Boltzmann transport, 2 runs (5 atoms, 3 bands): 4 s (89 irreducible k-points) and 4 s (187 irreducible k-points) on 4 vCPUs (AMD EPYC).", "Together these used 3.9 vCPU-minutes."]}}